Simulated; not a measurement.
{"formula": "Er7IrI12", "space_group": "R-3", "property": "relaxed structure and formation energy", "method": {"name": "r²SCAN+rVV10", "program": "our DFT code"}, "notes": ["A learned potential took the relaxation's first steps, and DFT finished it. No distortion of lower symmetry was looked for, except any that an order of spins or orbitals brings, so the crystal may be unstable against one.", "The values with spin–orbit coupling rest on a further run, with no atom moved. All the others leave it out. In our tests on six compounds, our DFT code and VASP differed by 0.01 eV per atom on average in the coupling's effect on the formation energy.", "The hull is built from a list of measured and predicted phases of these elements, in the same method. Most of those were relaxed by a learned potential and then loosely by DFT, which in a few left the potential's cell as it was.", "A label such as Er1 counts that element's sites, in the structure's order.", "Our list of phases has no other structure of this formula, so none was compared.", "Er is calculated as trivalent, with its 4f electrons held in the core, so their moment and levels are left out. Its PAW file is pslibrary's, regenerated with an added f projector that was set by agreement with VASP.", "Holding 4f in the core leaves false steps in formation energy from one lanthanide to the next. The energy above the hull mostly cancels these steps. A frozen 4f shell overstates the lanthanides' contraction. In our r²SCAN tests against measured cells, insulators' volumes were typically 2% too large with Pr or Nd and 1 to 2% too small with Dy to Tm, against 0.5% too large with Y, La or Lu.", "Its values with spin–orbit coupling are our DFT code's without it, plus the changes that VASP finds in r²SCAN, since our DFT code can't add it with our PAW files that hold 4f electrons in the core."], "caution": "Some of these results are doubtful; see the notes after them.", "values": {"formation_energy_eV_per_atom": -1.464, "energy_above_hull_meV_per_atom": 0, "band_gap_eV": 0.35, "gap_is_direct": false, "least_direct_gap_eV": 0.4, "density_g_per_cm3": 6.64, "volume_Å3_per_atom": 36.06, "magnetic_order_without_4f_moments": "none", "formation_energy_with_spin_orbit_eV_per_atom": -1.445, "band_gap_with_spin_orbit_eV": 0.27, "least_direct_gap_with_spin_orbit_eV": 0.35, "dimensions_of_bonding": 3, "is_polar": false, "nearest_neighbours_Å": {"Er–Ir": 2.64, "Er–I": 3.0}, "neighbours": {"Er1": "6 I at 3.00 Å [ErI₆ octahedron]", "Er2": "1 Ir at 2.64 Å and 5 I at 3.07 to 3.27 Å", "Ir": "6 Er at 2.64 Å [octahedron]", "I1": "3 Er (1 at 3.07, 1 at 3.13 and 1 at 3.27 Å)", "I2": "3 Er (1 at 3.00, 1 at 3.16 and 1 at 3.17 Å)"}, "shortest_distances_of_other_pairs_Å": {"Er–Er": 3.68}, "lowest_mixture_of_other_formulas": [{"formula": "Er6IrI10", "space_group": "P-1", "share_of_atoms": 0.85, "formation_energy_eV_per_atom": -1.458, "structure_is_from": "the Materials Project"}, {"formula": "ErI2", "space_group": "R3m", "share_of_atoms": 0.15, "formation_energy_eV_per_atom": -1.427, "structure_is_from": "Alexandria"}], "energy_above_that_mixture_meV_per_atom": -11}, "structure": {"cell": {"a": 15.31, "c": 10.658}, "sites": [["Er", "3a", 0, 0, 0], ["Er", "18f", 0.0439, 0.1592, 0.3607], ["Ir", "3b", 0, 0, 0.5], ["I", "18f", 0.0159, 0.5872, 0.1586], ["I", "18f", 0.0505, 0.1801, 0.8402]], "relaxed_in": "r²SCAN+rVV10", "before_relaxation": {"source": "a calculated one from the Materials Project", "space_group": "R-3", "cell": {"a": 15.523, "c": 10.826}, "sites": [["Er", "3a", 0, 0, 0], ["Er", "18f", 0.0432, 0.1577, 0.363], ["Ir", "3b", 0, 0, 0.5], ["I", "18f", 0.0177, 0.5866, 0.1569], ["I", "18f", 0.0497, 0.1764, 0.8391]]}}, "notes_on_the_results": {"notes": ["With a gap as narrow as this crystal's, r²SCAN+rVV10 can put the wrong valley lowest, as it does in Ge.", "Through its 6 I, Er1 shares edges with 6 Er. Through its 5 I, Er2 shares edges with 2 Er, and corners with 6 Er (Er–I–Er 73 to 171°). That count leaves out Ir.", "The formation energy is relative to hcp Er (taken without spin, though weak 5d moments would lower that metal by about 20 meV per atom in r²SCAN with 4f frozen), fcc Ir and solid I₂.", "The relaxed crystal is itself among the listed phases, one from the Materials Project, and the Materials Project or the COD lists a sample in its space group.", "No moments survive from a start with parallel spins.", "The band gap is indirect, from a point near k = (0.5, −0.08, 0.15) to the zone-boundary point k = (0.5, 0, 0.5). At their nearest, the two edges' k-points lie 0.21 Å⁻¹ apart. The least direct gap lies at the zone-boundary point k = (0.5, 0, 0.5). Here k is in the reciprocal axes of the conventional cell.", "In VASP's r²SCAN, the gap with spin–orbit coupling is 0.28 eV, against 0.37 eV without it. Spin–orbit coupling changes the gap by at most a third, and on average narrows the direct gaps by under a third of the least one, so the bands are taken not to be inverted by it. Its band edges weren't searched for again with spin–orbit coupling, so its gap with that may be too wide.", "In r²SCAN+rVV10, a gap as narrow as this crystal's is often half the real one, or less."], "on_the_method": {"known_error": "On compounds with a large volume per atom in our tests, it missed measured formation enthalpies by 0.06 eV per atom and volumes by 1.7% on average. Its competing phases and elements may have used any of our builds. Put on one zero, their energies agreed within 0.13 meV per atom in nine of ten, but about one magnetic run in fifty ended in another state."}}, "run_times": {"relaxation_and_ground_state": ["The learned potential PET-OMat, first guess at the structure, which DFT may not use (20 atoms): 7 s on 4 vCPUs (AMD EPYC).", "Our DFT code, r²SCAN+rVV10 single point, 2 runs (20 atoms): 13 s (4×4×4 k-mesh) and 20 s (3×3×3 k-mesh, spin-polarised) on 16 vCPUs (AMD EPYC).", "Our DFT code, r²SCAN+rVV10 relaxation, 2 runs (20 atoms): 19 s (3×3×3 k-mesh, 6 steps) and 23 s (4×4×4 k-mesh, 2 steps) on 16 vCPUs (AMD EPYC).", "Our DFT code, r²SCAN+rVV10 single point with band energies, 3 runs (20 atoms, 28 k-points): from 16 s (bands at 15 k-points) to 37 s (bands at 58 k-points) on 16 vCPUs (AMD EPYC), summing to 80 s."]}}